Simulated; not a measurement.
{"formula": "Mg2CoNiAs2", "space_group": "Ibam", "property": "plasma frequency and Fermi velocity", "method": {"name": "r²SCAN", "program": "The DFT code and BoltzTraP2 26.3.1", "known_error": "In our tests on 28 metals, its plasma frequencies missed the measured ones by 13% in the median and were mostly too high, most of all in the magnets Fe and FeSn, at 1.7 and 2.6 times the measured."}, "notes": ["BoltzTraP2 interpolated the bands from 693 irreducible k-points. The sums over the Fermi surface are at 300 K, without spin–orbit coupling. The plasma frequency is Drude's, unscreened. All electrons are taken to have one mean free path λ, which isn't calculated. Correlations that make electrons heavier are left out.", "These are the figures of the magnetic order that is given, and can change much with that order.", "The remaining notes are on the crystal's structure and ground state.", "r²SCAN puts the magnetic metals Cr, Fe and Co too low in energy beside many of their compounds, so one that has been made can seem unstable, most of all where that element is among its competing phases.", "r²SCAN can give a metal moments that are too large, or that the real one lacks, and can choose the wrong order."], "values": {"plasma_frequency_eV": 2.48, "rms_fermi_velocity_1e5_m_per_s": 2.76, "resistivity_times_mean_free_path_1e-16_ohm_m2": 24.1, "lowest_plasma_frequency_eV": 2.02, "highest_plasma_frequency_eV": 2.86, "resistivity_times_mean_free_path_along_best_axis_1e-16_ohm_m2": 18.2, "resistivity_times_mean_free_path_along_worst_axis_1e-16_ohm_m2": 37.9}, "structure": {"cell": {"a": 5.545, "b": 11.993, "c": 5.566}, "sites": [["Mg", "8j", 0.2458, 0.3435, 0], ["Co", "4a", 0, 0, 0.25], ["Ni", "4b", 0.5, 0, 0.25], ["As", "8j", 0.2428, 0.1188, 0]], "relaxed_in": "r²SCAN", "starting_structure": "a calculated one from the Alexandria database"}, "ground_state": {"method": "r²SCAN", "program": "dft", "energy_above_hull_meV_per_atom": 65, "magnetic_order": "antiferromagnetic"}, "notes_on_the_results": {"notes": ["The plasma frequency is 2.86 eV along c, 2.50 along a and 2.02 along b, with a root mean square of 2.48. On their own k-mesh, these sums have 0.48 states per eV and atom at the Fermi level.", "The resistivity times λ is 18.2 × 10⁻¹⁶ Ω m² along c, 23.1 along a and 37.9 along b, with a harmonic mean of 24.1."]}, "run_times": {"this_property": ["r²SCAN single point with band energies, 8 runs (24 atoms, 294 k-points, spin-polarised): from 55 s (bands at 48 k-points) to 3.8 min (bands at 320 k-points) on 16 vCPUs (AMD EPYC), summing to 18 min.", "BoltzTraP2, band interpolation and Boltzmann transport, 4 runs (24 atoms, 18 bands): from 3 s (48 irreducible k-points) to 5 s (693 irreducible k-points) on 4 vCPUs (Intel Xeon), summing to 16 s.", "Together these used 4.9 vCPU-hours."]}}